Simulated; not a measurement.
{"formula": "Cs2LiScCl6", "space_group": "R-3m", "property": "point defect", "of": {"defect": "Ba on Cs's site", "site": ["Cs", "6c", 0, 0, 0.1261]}, "method": {"name": "HSE06 supercell at one k-point, with the atoms held where r²SCAN+rVV10 left them after a search in PBEsol, and corrected for its size", "program": "VASP 6.6.1, with our DFT code for the band gap and the permittivities, and pydefect 0.10.1 for the correction"}, "notes": ["Charges from +1 to −1 were calculated, in a supercell of 60 atoms whose images lie 12.5 Å apart. There, at one mean-value k-point, away from Γ, VASP relaxed eleven defect structures with PBEsol, and then, with r²SCAN+rVV10, the best at each charge that the defect held. A relaxation stops, often at its first step in the second functional, once it is predicted to gain under 4 meV more in the first or 8 meV in the second, and that gain is counted. One that runs out of steps may have up to 50 meV left. The size correction (after Kumagai and Oba) uses a static permittivity of 7.4 to 8.5 by axis. Of two sites it is on the one that is lowest at a charge of +1, by 0.06 eV in PBEsol. Its other charges were started only there, and on another site its levels may differ.", "Only the nearest neighbours are listed, so longer bonds may be left out.", "The remaining notes are on the crystal's structure and ground state.", "The gap of a halide in r²SCAN+rVV10 is typically 25 to 35% too narrow, by our tests."], "caution": "Some of these results are doubtful; see the notes after them.", "values": {"host_band_gap_eV": 5.41, "stable_charges": [1, 0], "further_charges_may_be_stable": true, "transition_levels": [{"charges": "+1/0", "above_valence_band_eV": null, "below_conduction_band_eV": null}]}, "structure": {"cell": {"a": 7.224, "c": 35.647}, "sites": [["Cs", "6c", 0, 0, 0.1261], ["Cs", "6c", 0, 0, 0.2893], ["Li", "6c", 0, 0, 0.4109], ["Sc", "3a", 0, 0, 0], ["Sc", "3b", 0, 0, 0.5], ["Cl", "18h", 0.1588, 0.8412, 0.4583], ["Cl", "18h", 0.1627, 0.8373, 0.0401]], "relaxed_in": "r²SCAN+rVV10", "starting_structure": "a measured one from the Crystallography Open Database"}, "ground_state": {"method": "r²SCAN+rVV10", "program": "our DFT code", "energy_above_hull_meV_per_atom": 0, "magnetic_order": "none"}, "notes_on_the_results": {"notes": ["VASP then ran HSE06 on two of the defect's structures and on the perfect cell, with the atoms held. Those are the states that were stable in r²SCAN or might become so, and the hybrid hasn't tested any other charge. The valence-band top is the perfect cell's highest level, moved by r²SCAN's step from its k-point to the true top, and the gap of 5.4 eV is HSE06's by our DFT code.", "As the Fermi level rises through the gap, the defect's charge goes from +1 to 0. (+1/0) isn't settled: at a charge of 0, the study in r²SCAN, with self-interaction taken out, traps its electron, and the hybrid binds it less than that study does, and by under 0.6 eV if at all, on a structure from that study. It isn't known whether the defect can turn negative.", "Counting from the valence-band top, the study from r²SCAN+rVV10's energies, in the same gap, has (+1/0) at 4.24 eV. That study's energy at a charge of 0 isn't plain r²SCAN's, whose self-interaction tends to spread a carrier. The trapped electron's energy is taken from its orbital, as calculated in the same structure without that carrier.", "At a charge of +1, it has 12 Cl at 3.46 to 3.59 Å, where Cs had 12 Cl at 3.61 to 3.68 Å.", "With self-interaction taken out, the study in r²SCAN traps an electron 1.18 eV from the conduction-band bottom, at a charge of 0. Methods can differ by half an eV or more on such a carrier, even on one structure.", "At a charge of −1 the extra electrons spread widely from each of the search's usual starting structures that settled in PBEsol, whose conduction band lies too low. A DX centre isn't ruled out.", "These further numbers aren't settled. A state at a charge of 0 isn't counted, since a carrier is bound less than in r²SCAN with its self-interaction taken out. If it is counted, then by HSE06's own states, at +1 and 0, (+1/0) lies 0.44 eV below the conduction-band bottom.", "No starting structure put a second electron into the first one's distortion, so a state with two may lie lower than any here, which would deepen its level or add one.", "HSE06 often makes so wide a gap too narrow, by a few tenths of an eV or, in the widest, by over 2 eV, so levels may lie further from one edge or both than is given, and one just inside the true gap may be missed."], "on_the_method": {"known_error": "Twenty donors' levels were 0.13 eV from measured ones on average, but the eight deeper than 0.1 eV were 0.3 off and the worst 1.2."}}, "run_times": {"this_property": ["Our DFT code, r²SCAN single point, 2 runs (20 atoms): 8 s (25 k-points) and 22 s (108 k-points) on 4 vCPUs (AMD EPYC).", "Our DFT code, r²SCAN single point with band energies (20 atoms, 25 k-points, bands at 26 k-points): 11 s on 16 vCPUs (AMD EPYC).", "Our DFT code, r²SCAN single point with band energies (20 atoms, 25 k-points, bands at 3 k-points): 10 s on 4 vCPUs (AMD EPYC).", "Our DFT code, HSE06 single point (20 atoms, 16 k-points): 31 s on 16 vCPUs (AMD EPYC).", "Our DFT code, r²SCAN single point with band energies (20 atoms, 32 k-points, bands at 4 k-points): 24 s on 4 vCPUs (Intel Xeon).", "Our DFT code, r²SCAN DFPT Γ-point phonons, permittivity and Born charges with their ground state (20 atoms, 25 k-points, further k-points of its own for the field's response): 31 s on 16 vCPUs (AMD EPYC).", "pydefect, finite-size charge corrections, 18 runs: 1 to 3 s each on 4 vCPUs (AMD EPYC), summing to 42 s.", "Its runs, timed or not, include those on the perfect crystal, and the semilocal search for the defect's structures."]}}